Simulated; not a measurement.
{"formula": "TlCuF5", "space_group": "C2/c", "property": "band gap", "method": {"name": "HSE06, without phonons or spin–orbit coupling, but for the values that name the coupling", "program": "dft", "known_error": "In our tests on 44 magnetic insulators of 3d metals, HSE06 missed the measured gap, mostly an edge of absorption, by 0.7 eV on average, and was usually too wide."}, "notes": ["Whether the gap is direct is judged in the zone of the magnetic cell, which is twice as large as the crystal's primitive cell and folds its bands.", "Excitations within a partly filled d shell can absorb light far below this gap.", "That is with the moments along c, and is only an estimate, since a magnet's band edges may be other states in the two methods.", "The remaining notes are on the crystal's structure and ground state.", "r²SCAN can choose the wrong magnetic order, or give one to a crystal that really has none."], "structure": {"cell": {"a": 9.129, "b": 6.419, "c": 7.551, "beta": 114.13}, "sites": [["Tl", "4e", 0, 0.4464, 0.25], ["Cu", "4a", 0, 0, 0], ["F", "4e", 0, 0.0712, 0.25], ["F", "8f", 0.0155, 0.2924, 0.9712], ["F", "8f", 0.2566, 0.044, 0.6328]], "relaxed_in": "r²SCAN", "starting_structure": "a calculated one from the Alexandria database"}, "values": {"band_gap_eV": 3.25, "gap_type": "direct", "least_direct_gap_eV": 3.25, "band_gap_with_spin_orbit_eV": 3.24, "sizes_of_the_largest_moments_within_atomic_spheres_μB": {"Cu": 0.83}}, "ground_state": {"method": "r²SCAN", "program": "dft", "energy_above_hull_meV_per_atom": 35, "band_gap_eV": 1.16, "band_gap_with_spin_orbit_eV": 1.15, "magnetic_order": "antiferromagnetic"}, "notes_on_the_results": {"notes": ["The gap with spin–orbit coupling is HSE06's, less the 0.01 eV that the coupling takes from the gap in r²SCAN on this structure."]}, "run_times": {"this_property": ["HSE06 single point with band energies (28 atoms, 24 k-points, bands at 10 k-points, spin-polarised): 2.1 min on 16 vCPUs (Intel Xeon)."]}}